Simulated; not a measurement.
{"formula": "TaRu2", "space_group": "Cmmm", "property": "relaxed structure and formation energy", "method": {"name": "r²SCAN", "program": "dft", "known_error": "On alloys and other crystals with few anions or none in our tests, it missed measured formation enthalpies by 0.05 eV per atom and volumes by 1.5% on average. Its competing phases and elements may have used any of our builds. Put on one zero, their energies agreed within 0.13 meV per atom in nine of ten, but about one magnetic run in fifty ended in another state."}, "notes": ["A learned potential took the relaxation's first steps, and DFT finished it. No distortion of lower symmetry was looked for, except any that an order of spins or orbitals brings, so the crystal may be unstable against one.", "The values with spin–orbit coupling rest on a further run, with no atom moved. All the others leave it out.", "The hull is built from a list of measured and predicted phases of these elements, in the same method. Most of those were relaxed by a learned potential and then loosely by DFT, which in a few left the potential's cell as it was.", "In our tests the cohesive energies of 22 transition metals missed by 0.4 eV per atom on average, and a compound carries its elements' errors in proportion.", "The states at the Fermi level are averaged over about 0.1 eV.", "A label such as Ru1 counts that element's sites, in the structure's order.", "The formation energy is relative to bcc Ta and hcp Ru."], "values": {"formation_energy_eV_per_atom": -0.267, "energy_above_hull_meV_per_atom": 90, "cohesive_energy_eV_per_atom": 7.12, "band_gap_eV": 0.0, "states_at_fermi_level_per_eV_per_atom": 0.95, "unenhanced_sommerfeld_coefficient_mJ_per_K2_per_mol_of_atoms": 2.23, "density_g_per_cm3": 14.18, "volume_Å3_per_atom": 14.95, "magnetic_order": "none", "formation_energy_with_spin_orbit_eV_per_atom": -0.271, "band_gap_with_spin_orbit_eV": 0.0, "states_at_fermi_level_with_spin_orbit_per_eV_per_atom": 0.95, "dimensions_of_bonding": 3, "is_polar": false, "nearest_neighbours_Å": {"Ta–Ru": 2.66}, "neighbours": {"Ta": "10 Ru at 2.66 to 2.91 Å and 2 Ta at 3.04 Å [cuboctahedron]", "Ru1": "4 Ta at 2.70 Å and 8 Ru (4 at 2.72 and 4 at 2.75 Å) [cuboctahedron]", "Ru2": "4 Ta at 2.66 Å and 8 Ru (4 at 2.72 and 4 at 2.79 Å) [cuboctahedron]", "Ru3": "6 Ta (4 at 2.72 and 2 at 2.91 Å) and 6 Ru (2 at 2.75, 2 at 2.79 and 2 at 2.86 Å) [cuboctahedron]"}, "lowest_mixture_of_other_formulas": [{"formula": "Ta3Ru5", "space_group": "Pbam", "share_of_atoms": 0.889, "formation_energy_eV_per_atom": -0.401, "structure_is_by_analogy": true}, {"formula": "Ru", "share_of_atoms": 0.111}], "energy_above_that_mixture_meV_per_atom": 90}, "structure": {"cell": {"a": 3.908, "b": 12.121, "c": 3.788}, "sites": [["Ta", "4i", 0, 0.3461, 0], ["Ru", "2a", 0, 0, 0], ["Ru", "2c", 0.5, 0, 0.5], ["Ru", "4j", 0, 0.1641, 0.5]], "relaxed_in": "r²SCAN", "before_relaxation": {"source": "a calculated one from the Open Quantum Materials Database", "space_group": "Cmmm", "cell": {"a": 3.927, "b": 12.174, "c": 3.825}, "sites": [["Ta", "4i", 0, 0.3462, 0], ["Ru", "2a", 0, 0, 0], ["Ru", "2c", 0.5, 0, 0.5], ["Ru", "4j", 0, 0.1645, 0.5]]}}, "notes_on_the_results": {"notes": ["Another structure of this formula, one from Alexandria in space group Pnma, lies 49 meV per atom below the crystal. That structure has a formation energy of −0.316 eV per atom and 15.0 Å³ per atom, and is listed with 12 atoms in its primitive cell. On its own mesh of k-points, that structure's gap is zero in r²SCAN.", "No lower state came from starting with parallel or opposed spins."]}, "run_times": {"relaxation_and_ground_state": ["The learned potential PET-MAD, first guess at the structure, which DFT may not use (6 atoms): 9 s on 4 vCPUs (Intel Xeon).", "r²SCAN single point, 21 runs: from 7 s (6 atoms, 378 k-points, light settings) to 34 s (12 atoms, 200 k-points, spin-polarised, light settings) on 4 vCPUs (Intel Xeon), summing to 4.5 min.", "r²SCAN single point, 2 runs (12 atoms, spin-polarised, light settings): 10 s (189 k-points) and 16 s (270 k-points) on 16 vCPUs (Intel Xeon).", "r²SCAN relaxation (6 atoms, 400 k-points, 8 steps): 21 s on 4 vCPUs (Intel Xeon).", "r²SCAN relaxation (6 atoms, 972 k-points, 5 steps): 10 s on 16 vCPUs (Intel Xeon).", "r²SCAN single point with band energies (6 atoms, 480 k-points, bands at 375 k-points): 9 s on 16 vCPUs (Intel Xeon).", "r²SCAN single point with density of states (6 atoms, 256 k-points, 2,048-point k-mesh for the density of states): 15 s on 4 vCPUs (Intel Xeon).", "r²SCAN+SOC single point with density of states (6 atoms, 256 k-points, 2,048-point k-mesh for the density of states): 27 s on 16 vCPUs (Intel Xeon).", "Together these used 40 vCPU-minutes."]}}